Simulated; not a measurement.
{"formula": "Ba2Cu2F7", "space_group": "P-1", "property": "band gap and magnetic moments under pressure", "method": {"name": "r²SCAN, from cells of slightly less and more volume with the shape and atoms relaxed, at 0 K", "program": "dft", "known_error": "In our tests of r²SCAN on nine mostly stiff crystals without moments, the gap's dE/d ln V was on average 1.0 eV from the measured one and its dE/dP 7 meV per GPa, though a soft crystal's error per GPa can be many times that, and those tests say nothing of a magnet's slopes."}, "notes": ["The remaining notes are on the crystal's structure and ground state.", "r²SCAN can choose the wrong magnetic order, or give one to a crystal that really has none."], "caution": "Some of these results are doubtful; see the notes after them.", "structure": {"cell": {"a": 4.972, "b": 6.151, "c": 6.78, "alpha": 66.16, "beta": 82.35, "gamma": 82.39}, "sites": [["Ba", "2i", 0.2486, 0.6157, 0.2322], ["Cu", "2i", 0.2353, 0.9962, 0.6401], ["F", "1a", 0, 0, 0], ["F", "2i", 0.0558, 0.7784, 0.5571], ["F", "2i", 0.3257, 0.297, 0.6411], ["F", "2i", 0.4785, 0.7509, 0.8307]], "relaxed_in": "r²SCAN", "starting_structure": "a calculated one from the Alexandria database"}, "values": {"gap_slope_with_pressure_meV_per_GPa": -1.4, "gap_slope_with_log_volume_eV": 0.05, "least_direct_gap_slope_with_log_volume_eV": 0.0, "log_moment_slope_with_log_volume": 0.05, "hydrostatic_bulk_modulus_GPa": 36.7}, "ground_state": {"method": "r²SCAN", "program": "dft", "energy_above_hull_meV_per_atom": 135, "band_gap_eV": 0.24, "magnetic_order": "ferromagnetic", "kind_of_order_is_decided_in_this_method": false}, "notes_on_the_results": {"notes": ["With 1% less and more volume (steps of 0.01 in ln V), and the shape and atoms relaxed, in the same magnetic order, the pressure changes by +0.38 and −0.36 GPa, which is a bulk modulus of 36.7 GPa. Each 1% of volume changes a by 0.52%, b by 0.11% and c by 0.46%, and the angles too.", "The r²SCAN gap changes by −1 meV when squeezed and by 0 meV when stretched, so dE/d ln V is 0.05 eV and dE/dP is −1.4 meV per GPa.", "The least direct gap changes by 0 meV when squeezed and by 0 meV when stretched, so its dE/d ln V is 0.00 eV and its dE/dP is 0.0 meV per GPa.", "The integral of the spin density's size, which is 0.10 μB per atom, changes by −0.05% when squeezed and by +0.05% when stretched, so d ln m/d ln V is 0.05. The net moment doesn't change.", "A slope of under 1 eV in the volume is within the method's error, so even its sign is unsure.", "The remaining notes are on the crystal's structure and ground state.", "The magnetic order is undecided, since the lowest states are too close to rank with confidence.", "Without a U, the gap in r²SCAN of a compound with moments on an open d shell can be several times too narrow."]}, "run_times": {"this_property": ["r²SCAN relaxation in a fixed cell, 11 runs (11 atoms, 210 k-points, spin-polarised): from 19 s (1 step) to 63 s (5 steps) on 16 vCPUs, summing to 7.7 min.", "r²SCAN single point with band energies, 3 runs (11 atoms, 210 k-points, bands at 357 k-points, spin-polarised): 31 to 47 s each on 16 vCPUs (Intel Xeon), summing to 1.8 min.", "Together these used 2.5 vCPU-hours."]}}